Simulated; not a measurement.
{"formula": "CuIr2O6", "space_group": "P4_2/mnm", "property": "surface energy and work function", "of": {"face": "(1 0 0)", "termination": "3 O, with CuIr2 at 0.86 Å beneath it as cut"}, "method": {"name": "r²SCAN on a slab", "program": "dft", "known_error": "In our r²SCAN tests on four faces of Fe and Ni, work functions were 0.25 to 1.0 eV too low, and Fe's mean surface energy matched measurement; other magnets' are untested."}, "notes": ["The slab was started in the crystal's magnetic order, and no other was tried at the face.", "The surface stress is rough: in our test on one face of a metal, it went from 0.8 to 1.9 N/m with the mesh and the thickness.", "The moments are sizes, for each element's outermost atoms, however deep those lie. Each is within a sphere whose radius is about 0.4 of its atom's shortest bond, so a change in that bond at the face changes the value by that alone.", "The cut breaks 9.7 Ir–O (1.92 Å) and 4.8 Cu–O (1.96 Å) bonds per nm², for the two new faces together.", "The slab is bare and stoichiometric. A learned potential (PET-OMat) chose its cut and starting positions, from which r²SCAN relaxed it. A reconstruction may have been missed, and no other thickness was tried.", "The values leave out spin–orbit coupling.", "The remaining notes are on the crystal's structure and ground state.", "Without a U, r²SCAN can turn an insulating oxide or halide with moments into a metal.", "r²SCAN can give a metal moments that are too large, or that the real one lacks, and can choose the wrong order."], "caution": "The crystal's structure or ground state is in some doubt; see the notes after the results.", "values": {"surface_energy_J_per_m2": 1.72, "work_function_eV": 6.54, "tensile_surface_stress_averaged_over_directions_N_per_m": 1.8, "outer_atoms_move_out_from_slab_middle_A": {"O": {"least": 0.08, "greatest": 0.19}}, "moment_within_spheres_of_topmost_atoms_μB": {"Cu": 0.57}, "their_moment_within_spheres_in_the_crystal_μB": {"Cu": 0.79}}, "structure": {"cell": {"a": 4.479, "c": 9.284}, "sites": [["Cu", "2a", 0, 0, 0], ["Ir", "4e", 0, 0, 0.3327], ["O", "4f", 0.3095, 0.3095, 0], ["O", "8j", 0.3028, 0.3028, 0.3314]], "relaxed_in": "r²SCAN", "starting_structure": "a guess, made by putting other elements into another crystal's structure, and relaxing or resizing it with learned potentials", "slab": {"atoms": 108, "thickness_A": 13.5, "surface_cell": {"a": 8.92, "b": 10.29, "gamma": 115.6}}}, "ground_state": {"method": "r²SCAN", "program": "dft", "energy_above_hull_meV_per_atom": 0, "magnetic_order": "antiferromagnetic"}, "notes_on_the_results": {"notes": ["Another cut of this face gives 1.86 J/m².", "The remaining notes are on the crystal's structure and ground state.", "In its magnetic order, a distortion strains the crystal by up to 0.4% and shifts atoms by up to 0.03 Å, which is averaged out in the structure that is given."]}, "run_times": {"this_property": ["The learned potential PET-OMat, first guess at the structure, which DFT may not use (36 atoms): 11 s on 4 vCPUs (AMD EPYC).", "The learned potential PET-OMat, screening and relaxations of candidate slabs, 5 runs: from 7 s (at most 96 atoms) to 5.8 min (at most 141 atoms, 3 faces) on 16 vCPUs (AMD EPYC), summing to 15 min.", "r²SCAN relaxation in a fixed cell, 5 runs (spin-polarised, cell with vacuum): from 12 min (108 atoms, 20 k-points, 7 steps) to 25 min (72 atoms, 36 k-points, 13 steps) on 16 vCPUs (AMD EPYC), summing to 85 min.", "r²SCAN single point, 8 runs (spin-polarised): from 1.8 min (36 atoms, 630 k-points) to 15 min (108 atoms, 42 k-points, cell with vacuum) on 16 vCPUs (AMD EPYC), summing to 71 min.", "Together these used 46 vCPU-hours.", "These runs were for 5 cuts of its faces together."]}}